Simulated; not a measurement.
{"formula": "CsH2AsO4", "space_group": "Fdd2", "property": "Bader charges", "method": {"name": "r²SCAN, with Bader's analysis of the density", "program": "our DFT code", "known_error": "In our tests on over 100 crystals, our DFT code's and VASP's mean charges of an element differed by 0.01 e in the median, and by about 0.3 e at most, in perchlorates, where our DFT code's match a calculation with all the electrons."}, "notes": ["A Bader charge is not an oxidation state: in a salt it's usually smaller, and in an alloy it also counts how the atoms share the space.", "Our own script averages the atoms' charges, and gives any maximum of the density on a bond between two like atoms of a non-metal or metalloid to those atoms.", "The remaining notes are on the crystal's structure and ground state.", "The gap in r²SCAN is typically 20 to 30% too narrow, by our tests."], "structure": {"cell": {"a": 11.192, "b": 11.605, "c": 7.887}, "sites": [["Cs", "8a", 0, 0, 0], ["H", "16b", 0.0716, 0.2091, 0.634], ["As", "8a", 0, 0, 0.5195], ["O", "16b", 0.0269, 0.3812, 0.1305], ["O", "16b", 0.1191, 0.0266, 0.3842]], "relaxed_in": "r²SCAN", "starting_structure": "a measured one, of the deuterated compound, from the Crystallography Open Database"}, "values": {"mean_charges_e": {"Cs": 0.91, "H": 0.66, "As": 2.81, "O": -1.26}, "mean_basin_volumes_Å3": {"Cs": 37.5, "H": 1.3, "As": 8.4, "O": 18.8}}, "ground_state": {"method": "r²SCAN", "program": "our DFT code", "energy_above_hull_meV_per_atom": 0, "magnetic_order": "none"}, "notes_on_the_results": {"notes": ["The basins leave out 3% of the cell, where the density is under 0.001 electrons per bohr³."]}, "run_times": {"this_property": ["Our DFT code, r²SCAN single point with Bader charges (16 atoms, 192 k-points): 29 s on 4 vCPUs (AMD EPYC)."]}}